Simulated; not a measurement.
{"property": "capture of carriers at a defect's level", "host": "zinc-blende GaAs", "formula": "GaAs", "space_group": "F-43m", "defect": "Ni on a site of Ga", "symbol": "Ni_Ga", "level": "(0/-1)", "series": ["Capture at the levels of Ni_Ga in zinc-blende GaAs", "Capture at the (0/-1) level of Ni_Ga in zinc-blende GaAs, alone and with a neighbouring defect", "Capture at the (0/-1) level of defects on a site of Ga in zinc-blende GaAs", "Capture at the (0/-1) level of Ni on a cation's site, in several hosts"], "method": "Every value is calculated by DFT, and not measured, in our plane-wave PAW DFT code. Each is under its method's name: the screened hybrid HSE06; DD-r²SCAN, which is r²SCAN with a share of 1/ε∞ = 0.086 of unscreened exact exchange; the middle-range hybrid HISS; or plain r²SCAN, whose gap is too narrow. The cell has 216 sites, on r²SCAN's lattice, with one mean-value k-point and smooth cutoffs centred on 360 eV (HSE06 and HISS) and 480 eV (DD-r²SCAN and r²SCAN). The defect's runs and the band edges take large frozen cores for As. Each charge's start came from a search of many sites, shapes and spins in r²SCAN and HSE06. HSE06 relaxed those starts. To find two states that a downhill path joins, one charge's structure is then given the other charge and relaxed. Each method relaxed both states at those spins, and followed each along the line through the minima, with closed shells kept unpolarised. Lower electronic states were searched for at both minima's structures, and not at the other points. The points take a looser SCF tolerance than the default, which moved a test's energy by under 0.2 meV. Where the carrier leaves its orbital on the defect, the difference of the two curves is extended as a straight line. Levels have Kumagai and Oba's correction (Phys. Rev. B 89, 195205), and count from that method's own band edges. The ions beyond the cell are added, as a second vibration that a point charge displaces, to the relaxation energies, Huang–Rhys factors, light, barriers and cross-sections. Cross-sections follow Alkauskas, Yan and Van de Walle (Phys. Rev. B 90, 075202), on each method's anharmonic curves. All take HSE06's electron–phonon coupling with the bands within 26 meV of the edge, uncorrected for the cell's charge, and a point charge's Sommerfeld factor at HSE06's harmonic mean mass. That analysis is by our own code. There is no spin–orbit coupling, dispersion term, vibrational entropy or narrowing of the gap by vibrations.", "lab_check": {"result": "This kind missed most of the marks that were set before it was compared with measurements. Only its levels passed. The figures are HSE06's, mostly for Si, Ge and GaN, and no gate oxide or silicon nitride was checked.", "levels": "Passed in HSE06 and DD-r²SCAN, and missed in the other two. 55 of 57 were found, and missed by 0.13 eV on average (10% of the gap), and by up to 0.67. DD-r²SCAN's missed by 0.13, HISS's by 0.18 and r²SCAN's by 0.28. Differences within a host missed by 0.14 eV, which is 90% of their mean size, though those over 0.2 eV had the right sign in 93% of pairs. The only three in oxides (Ga₂O₃ and ZnO) were all about 0.4 eV too shallow (34 to 71% of their depth). HSE06's gaps of GaN and AlN are 8% too narrow, and the other hybrids' 5 to 16% too wide. Oxides' gaps may be further off.", "relaxation_energies": "Missed. 20 were too large by 0.17 eV on average (53% of the measured mean), as an offset and not a factor, and the other hybrids' were larger still. In GaN about 0.07 eV of that comes from how the measured ones are defined. Changes within a host were good to 28%, and those over 0.1 eV had the right sign in 96% of pairs. Ten phonon energies were 37% too low, largely as they leave out the ions beyond the cell.", "light": "Missed. All 16 energies were too low, by 0.45 eV on average (17%; DD-r²SCAN's missed by 12% and HISS's by 11%) and by up to 1.3 in ZnO, though changes over 0.2 eV within a host all had the right sign. Ten widths in GaN were within 11% on average, but their order was unreliable.", "cross_sections": "Missed badly. 30 of 44 got a value. The 16 that release under three times their relaxation energy were off by a median factor of 10, and by up to 10⁵. The other 14 were off by a median factor of about 6,000, and by up to 10¹⁰ or more, nearly all too low, as were all 7 at attractive centres.", "barriers": "Missed. The cross-sections' own had a value for only 11, which missed by 0.02 eV on average, or as much as their size. Of the 16 classical barriers on the curves, 8 were under 0.1 eV, and the rest were 0.12 to 2.3 eV. So a high barrier or a small cross-section here doesn't show that the real capture is slow."}, "known_error": "A random sample, of 69 levels of 25 defects, was repeated in HSE06 in a cell about twice as large, at one k-point. In gaps over 2 eV the levels moved by 0.3% of the gap on average, the relaxation energies by 1.5% of their mean and the barriers by 5% of theirs. In narrower gaps those were 1.3%, 7% and 27%, the last mostly in a few cases. Cross-sections typically moved under twofold, but at worst by over 10⁵ (in Ge). By the later, fuller set of those repeats, about one in nine distances between the minima, and one in seven Huang–Rhys factors, moved by 10% or more. Searching 26 crossings in all coordinates changed their barriers by about 20% of their mean, and lowered 5 by over 0.1 eV. In a small cell, VASP's HSE06 repeated 172 sums of the two relaxation energies to 0.3% of their mean in the wider gaps, and to 0.5% in the narrower. In one more it ended in another electronic state, and was 55% higher. A barrier that rests on an extended curve is rough. Searching 47 defects again, with three times the random moves, found a state that was over 0.1 eV lower at 5 of their 154 stable charges (3%), all in oxides.", "definitions": "Q is the mass-weighted distance along the straight line from the higher charge's minimum (x = 0) to the lower's (x = 1). A charge's relaxation energy is its energy at the other's structure above its own minimum. Its phonon energy is from the cell's curvature along Q about that minimum, and its Huang–Rhys factor counts the phonons in its relaxation. A barrier on the curves is the least classical energy at which the two states meet, with the carrier at its band's edge. Tunnelling or a crossing off the line can make a real activation energy far lower, and a repulsive centre's field adds to it. Marcus's is (released − λ)²/4λ, for the mean relaxation energy λ, where the two are within twofold. A capture is inverted if it releases more than the final charge's relaxation energy. Light's energies are vertical ones, between the level and that band's edge. They're given where they lie in the gap and both charges keep the carrier on the defect, and don't show that it glows. A width is at half height, for a Gaussian. It takes one vibration along the line for all those in the cell, and so is narrower than they would give wherever soft and stiff ones both take part. A cross-section is for direct capture by many phonons alone, into one final structure, and is the coefficient over √(3kT/m), with the density-of-states mass. It leaves out capture through excited or hydrogen-like states, other vibrations, Auger capture and light, so a real one can be far larger. The carrier is taken to be in its band, though many oxides trap holes by themselves. A host's atom between the sites, with an empty site beside it, has sometimes just swung aside by about 1 Å, with its bonds whole. A small v is a vacancy.", "notes_with_values_in_HSE06_unless_they_name_another_method": ["Some of these results are doubtful; see the notes after them."], "band_gap_eV": {"HSE06": 1.35, "DD-r²SCAN": 1.35, "HISS": 1.72, "r²SCAN": 0.96}, "level_above_valence_band_eV": {"HSE06": 0.11, "DD-r²SCAN": 0.25, "r²SCAN": 0.25}, "distance_between_the_minima_u½Å": {"HSE06": 2.9, "DD-r²SCAN": 2.37, "r²SCAN": 2.29}, "longest_move_of_an_atom_Å": {"HSE06": 0.16, "DD-r²SCAN": 0.14, "r²SCAN": 0.12}, "part_of_each_relaxation_energy_from_ions_beyond_the_cell_eV": 0.01, "states": [{"charge": 0, "net_spin_μB": 3, "structure_in_HSE06": "One Ni lies on a 4-fold site of Ga, with 4 As at 2.38 to 2.40 Å.", "relaxation_energy_eV": {"HSE06": 0.15, "DD-r²SCAN": 0.13, "r²SCAN": 0.12}, "phonon_energy_meV": {"HSE06": 12, "DD-r²SCAN": 13, "r²SCAN": 13}, "Huang_Rhys_factor": {"HSE06": 12.0, "DD-r²SCAN": 9.3, "r²SCAN": 8.4}}, {"charge": -1, "net_spin_μB": 2, "structure_in_HSE06": "One Ni lies on a 4-fold site of Ga, with 4 As at 2.40 Å.", "relaxation_is_a_rough_one_from_an_extended_curve_in": "HSE06", "relaxation_energy_eV": {"HSE06": 0.15, "DD-r²SCAN": 0.14, "r²SCAN": 0.12}, "phonon_energy_meV": {"HSE06": 12, "DD-r²SCAN": 14, "r²SCAN": 13}, "Huang_Rhys_factor": {"HSE06": 12.0, "DD-r²SCAN": 9.6, "r²SCAN": 8.6}}], "electron_capture": {"reaction": "Ni_Ga(0) + e⁻ → Ni_Ga(-1)", "centre": "neutral", "energy_released_eV": {"HSE06": 1.24, "DD-r²SCAN": 1.1, "r²SCAN": 0.7}, "barrier_rests_on_an_extended_curve_in": "HSE06, DD-r²SCAN and r²SCAN", "barrier_on_the_curves_eV": {"HSE06": 2.05, "DD-r²SCAN": 1.46, "r²SCAN": 0.64}, "Marcus's_barrier_eV": {"HSE06": 2.02, "DD-r²SCAN": 1.67, "r²SCAN": 0.72}, "emitted_light_eV": {"DD-r²SCAN": 0.96, "r²SCAN": 0.58}, "its_width_at_0_K_eV": {"DD-r²SCAN": 0.11, "r²SCAN": 0.1}, "absorbed_light_that_frees_the_carrier_eV": {"DD-r²SCAN": 1.23, "r²SCAN": 0.82}, "no_cross_section": "No usable electron–phonon coupling was obtained."}, "hole_capture": {"reaction": "Ni_Ga(-1) + h⁺ → Ni_Ga(0)", "centre": "attractive", "energy_released_eV": {"HSE06": 0.11, "DD-r²SCAN": 0.25, "r²SCAN": 0.25}, "barrier_rests_on_an_extended_curve_in": "DD-r²SCAN", "barrier_on_the_curves_eV": {"HSE06": 0.0, "DD-r²SCAN": 0.03, "r²SCAN": 0.05}, "Marcus's_barrier_eV": {"HSE06": 0.0, "DD-r²SCAN": 0.02, "r²SCAN": 0.04}, "emitted_light_eV": {"DD-r²SCAN": 0.11, "r²SCAN": 0.14}, "its_width_at_0_K_eV": {"r²SCAN": 0.1}, "absorbed_light_that_frees_the_carrier_eV": {"DD-r²SCAN": 0.39, "r²SCAN": 0.38}, "no_cross_section": "No usable electron–phonon coupling was obtained."}, "agreement_between_methods": {"the_level_lies": {"in the gap's lower half": "HSE06, DD-r²SCAN and r²SCAN"}, "the_lower_barrier_on_the_curves_is": {"the hole's": "HSE06, DD-r²SCAN and r²SCAN"}, "the_electron's_capture_is": {"inverted": "HSE06, DD-r²SCAN and r²SCAN"}, "the_hole's_capture_is": {"not inverted": "HSE06", "inverted": "DD-r²SCAN and r²SCAN"}, "range_of_λ_among_the_hybrids_as_percent_of_its_mean": 7}, "atoms_in_HSE06": {"bonds_and_near_distances_that_change_most_Å_from_0_to_-1": ["Ga6–As3 2.456 → 2.427", "Ga4–As3 2.451 → 2.426", "Ga5–As3 2.451 → 2.427", "As1–Ga3 2.450 → 2.429", "Ga2–As2 2.450 → 2.429", "As4–Ga1 2.448 → 2.429"], "columns": "atom | place at x = 0, in Å from the defect's middle | move to x = 1, in Å | moments at x = 0 and 1, in μB | Bader charges likewise", "nearest_atoms": ["Ni1 | 0.00 0.00 0.00 | -0.11 0.03 -0.12 | 1.50 1.49 | 0.45 0.49", "As1 | 1.29 -1.40 -1.43 | 0.03 -0.01 0.04 | 0.13 0.07 | -0.72 -0.75", "As2 | -1.43 -1.40 1.29 | 0.04 0.00 0.03 | 0.13 0.07 | -0.72 -0.75", "As3 | -1.40 1.32 -1.41 | -0.09 0.10 -0.09 | 0.11 0.02 | -0.73 -0.83", "As4 | 1.37 1.42 1.37 | -0.05 -0.12 -0.05 | 0.18 0.07 | -0.74 -0.75", "Ga1 | 2.77 -0.02 2.77 | -0.01 0.01 -0.01 | 0.02 0.00 | 0.81 0.81", "Ga2 | -0.08 -2.84 2.75 | 0.01 -0.01 0.02 | 0.02 0.00 | 0.81 0.81", "Ga3 | 2.75 -2.84 -0.08 | 0.02 -0.01 0.01 | 0.02 0.00 | 0.81 0.81", "Ga4 | -2.86 2.77 -0.08 | -0.03 0.04 -0.01 | 0.02 0.01 | 0.81 0.81", "Ga5 | -0.08 2.77 -2.86 | -0.01 0.04 -0.03 | 0.02 0.01 | 0.81 0.81", "Ga6 | -2.87 -0.01 -2.87 | -0.03 0.02 -0.03 | 0.02 0.01 | 0.81 0.81"]}, "curves_in_HSE06": {"columns": "x | Q in u½Å | the cell's energy in eV above its own minimum, of Ni_Ga(0) | of Ni_Ga(-1). Brackets mark a point that the curve leaves out, as one charge's electrons are changing their state there or before it, and a dash one that wasn't obtained.", "points": ["-4.33 | -12.58 | 2.576 | (2.894)", "-3.16 | -9.18 | 1.393 | (1.602)", "-2.08 | -6.04 | 0.604 | (0.751)", "-1.02 | -2.97 | 0.144 | (0.256)", "0.00 | 0.00 | 0.000 | (0.081)", "0.25 | 0.73 | 0.008 | (0.073)", "0.50 | 1.45 | 0.033 | 0.035", "0.75 | 2.18 | 0.075 | 0.009", "1.00 | 2.90 | 0.131 | 0.000", "1.99 | 5.77 | (0.268) | 0.146", "3.00 | 8.72 | – | 0.602", "4.05 | 11.77 | – | 1.392", "5.20 | 15.09 | – | 2.579"]}, "host_crystal": {"primitive_cell_Å": ["2.8340 -2.8341 0.0000", "-2.8340 0.0000 -2.8340", "2.8340 2.8341 0.0000"], "supercell_matrix": [[3, 6, 3], [3, 0, 3], [3, 0, -3]], "nearest_image_Å": 17, "means_over_directions_in_r²SCAN": {"optical_permittivity": 11.67, "static_permittivity": 13.6, "mean_longitudinal_optical_phonon_meV": 36}, "masses_of_one_band_and_valley_in_HSE06": {"electron": {"density_of_states": 0.061, "harmonic_mean": 0.061}, "hole": {"density_of_states": 0.58, "harmonic_mean": 0.13}}}, "notes_on_the_results": {"notes_with_values_in_HSE06_unless_they_name_another_method": ["In HSE06 a second electron changes its orbital between the two states, so a real capture probably passes through an excited state.", "In HISS a carrier spread over the cell on relaxing, so there are no values.", "In this host bonds that should be equal can come out slightly unequal. "]}, "run_times": ["HSE06 relaxation and search for lower electronic states in our DFT code, 3 runs (216 atoms): 59 to 107 s each on one H200.", "HSE06 in our DFT code: both charges' relaxations, the points of both curves, and the searches for lower electronic states (216 atoms): 597 s on one H200.", "HSE06 relaxation of the perfect supercell, and band edges in the primitive cell, in our DFT code (216 atoms): 17 s on one H200.", "HSE06 electron–phonon couplings with the band edges in our DFT code (216 atoms): 215 s on one H200.", "DD-r²SCAN in our DFT code: both charges' relaxations, the points of both curves, and the searches for lower electronic states (216 atoms): 742 s on one H200.", "DD-r²SCAN relaxation of the perfect supercell, and band edges in the primitive cell, in our DFT code (216 atoms): 18 s on one H200.", "HISS in our DFT code: both charges' relaxations, the points of both curves, and the searches for lower electronic states (216 atoms): 727 s on one H200.", "HISS relaxation of the perfect supercell, and band edges in the primitive cell, in our DFT code (216 atoms): 28 s on one H200.", "r²SCAN in our DFT code: both charges' relaxations, the points of both curves, and the searches for lower electronic states (216 atoms): 3,928 s on 32 vCPUs (Intel Xeon).", "r²SCAN relaxation of the perfect supercell, and band edges in the primitive cell, in our DFT code (216 atoms): 35 s on 32 vCPUs (AMD EPYC)."]}